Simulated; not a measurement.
{"formula": "K3LaSc2Te6", "space_group": "C2/m", "property": "orbital make-up of the electronic states", "method": {"name": "r²SCAN+rVV10, with Löwdin's projections of the states", "program": "our DFT code", "known_error": "In our tests on 61 crystals, our DFT code and VASP agreed within 0.05 eV on a centre and 1 point on a share nine times in ten, but another choice of orbitals often changes a share by 10 to 60% of itself, and typically moves a centre by 0.1 eV, or by 0.3 for an early metal's d and 0.7 for a metal's p."}, "notes": ["Our DFT code projects the states on free atoms' orbitals, made orthogonal by Löwdin's method, and our own script averages over energy, so counts and shares are approximate.", "A shell's centre is the mean energy of the middle 80% of its filled states, over all its element's atoms, and its marks are the means around their 10% and 90% points. Its count includes its share of the bonds, so a formally empty shell has one too.", "Energies are from the valence-band top, and states are counted down to −12 eV, or −17 for K 3p, La 5d, Sc 3d, Te 5s and Te 5p. A shell may have gaps between its marks, so its centre is a mean and needn't be a level. Weight in a distant band can pull a mark far out, and the centre too.", "The shares of the highest filled and the lowest empty state are means over any states that are degenerate with them. Those within 0.3 eV can differ, since a flatter band nearby can outweigh that state.", "The rest of the states lies in shells that aren't named, such as most elements' outer s, or in no orbital, as between the atoms. Most metals' empty p shells aren't projected on, so their neighbours' counts and shares take in part of that weight.", "The d shells of La and Sc are wide enough to take in part of the neighbours' states, so their weight in the filled states can be too high.", "The f shell of La is empty in the free atom, so its count is mixed in from other states, and its weight in the filled states depends much on the projection.", "These states are calculated without spin–orbit coupling, which would split Te 5p.", "The remaining notes are on the crystal's structure and ground state.", "The gap in r²SCAN+rVV10 is typically 20 to 30% too narrow, by our tests.", "With spin–orbit coupling a gap in r²SCAN+rVV10 is usually too narrow, so it needn't be nearer the real one than the gap without."], "values": {"filled_shells": {"K 3p": {"electrons_per_atom": 6.0, "centre_eV": -13.9, "lower_mark_eV": -14.0, "upper_mark_eV": -13.8}, "La 5d": {"electrons_per_atom": 1.9, "centre_eV": null, "lower_mark_eV": null, "upper_mark_eV": -1.1}, "La 4f": {"electrons_per_atom": 0.2, "centre_eV": -1.06, "lower_mark_eV": -3.5, "upper_mark_eV": -0.4}, "Sc 3d": {"electrons_per_atom": 1.6, "centre_eV": null, "lower_mark_eV": null, "upper_mark_eV": -1.0}, "Te 5s": {"electrons_per_atom": 1.8, "centre_eV": -10.16, "lower_mark_eV": -10.6, "upper_mark_eV": -9.7}, "Te 5p": {"electrons_per_atom": 4.9, "centre_eV": -1.75, "lower_mark_eV": -3.0, "upper_mark_eV": -0.7}}, "shares_within_0.3_eV_of_the_valence_band_top_percent": {"Te 5p": 90, "La 4f": 3, "Sc 3d": 3, "La 5d": 1, "the rest": 2}, "shares_within_0.3_eV_of_the_conduction_band_bottom_percent": {"Sc 3d": 64, "La 5d": 19, "Te 5p": 6, "La 4f": 1, "the rest": 11}, "shares_of_the_highest_filled_state_percent": {"Te 5p": 94, "La 4f": 4, "Sc 3d": 1, "the rest": 1}, "shares_of_the_lowest_empty_state_percent": {"Sc 3d": 59, "La 5d": 22, "Te 5p": 4, "the rest": 14}}, "structure": {"cell": {"a": 7.652, "b": 13.259, "c": 8.48, "beta": 107.64}, "sites": [["K", "2a", 0, 0, 0], ["K", "4g", 0, 0.3406, 0], ["La", "2d", 0, 0.5, 0.5], ["Sc", "4h", 0, 0.1677, 0.5], ["Te", "4i", 0.2123, 0, 0.7046], ["Te", "8j", 0.2475, 0.322, 0.7073]], "relaxed_in": "r²SCAN+rVV10", "starting_structure": "a calculated one from the Alexandria database"}, "ground_state": {"method": "r²SCAN+rVV10", "program": "our DFT code", "energy_above_hull_meV_per_atom": 18, "magnetic_order": "none"}, "notes_on_the_results": {"notes": ["Part of La 5d lies far down, among the s bands, which pull its lower mark down to −9.1 eV, and can pull its centre too, which comes out at −2.59 eV, so neither is given as a value.", "Part of Sc 3d lies far down, among the s bands, which pull its lower mark down to −6.0 eV, and can pull its centre too, which comes out at −1.83 eV, so neither is given as a value.", "The highest energy at which K 3p holds most of the states is −13.83 eV, and the next band begins 2.85 eV above that."]}, "run_times": {"this_property": ["Our DFT code, r²SCAN+rVV10 single point with density of states (12 atoms, 48 k-points, 567-point k-mesh for the density of states): 67 s on 16 vCPUs (Intel Xeon)."]}}